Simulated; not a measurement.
{"formula": "RbSn2VF8", "space_group": "P-1", "property": "magnetic ground state among collinear orders", "method": {"name": "r²SCAN+U+rVV10 (U = 1 eV on V)", "program": "dft", "known_error": "On oxides and halides with a U in our tests, it told rightly whether a magnet has a net moment or is an antiferromagnet in 158 of 184, missed measured ordered moments by 0.3 μB on average, and gave an order to 10 of 11 that really have none. Its competing phases and elements may have used any of our builds. Put on one zero, their energies agreed within 0.13 meV per atom in nine of ten, but about one magnetic run in fifty ended in another state."}, "notes": ["The moments are spins alone, and a site's is that within a sphere whose radius is about 0.4 of its atom's shortest bond.", "The values with spin–orbit coupling rest on a further run, with no atom moved and the spins started along c. All the others leave it out.", "In our tests on five chlorides and bromides, the gap in r²SCAN with a U was up to 1.5 eV too narrow. We have tested no fluoride, whose gap may be several eV too narrow."], "caution": "Some of these results are doubtful; see the notes after them.", "structure": {"cell": {"a": 4.946, "b": 6.323, "c": 7.343, "alpha": 108.37, "beta": 116.89, "gamma": 83.24}, "sites": [["Rb", "1a", 0, 0, 0], ["Sn", "2i", 0.5194, 0.5506, 0.2558], ["V", "1b", 0, 0, 0.5], ["F", "2i", 0.0527, 0.2495, 0.4243], ["F", "2i", 0.3621, 0.1409, 0.772], ["F", "2i", 0.2425, 0.8299, 0.3665], ["F", "2i", 0.2092, 0.5581, -0.0674]], "relaxed_in": "r²SCAN+U+rVV10 (U = 1 eV on V)", "starting_structure": "a calculated one from the Alexandria database"}, "values": {"magnetic_order": "ferromagnetic", "kind_of_order_is_decided_in_this_method": false, "net_moment_μB_per_formula_unit": 2.0, "magnetisation_T": 0.12, "site_moments_μB": {"V": 1.52}, "with_spin_orbit": {"sizes_of_spin_moments_μB": {"V": 1.52}, "net_spin_moment_μB_per_formula_unit": 2.0}, "without_it_on_the_same_k_points": {"sizes_of_spin_moments_μB": {"V": 1.52}, "net_spin_moment_μB_per_formula_unit": 2.0}}, "ground_state": {"method": "r²SCAN+U+rVV10", "program": "dft", "energy_above_hull_meV_per_atom": 21}, "notes_on_the_results": {"notes": ["The lowest orders that were compared lie within 1 meV per magnetic atom of each other, so in this method the crystal would order only below about 10 K, if at all, unless other pairs of spins couple more strongly.", "The crystal's relaxation moved far from the starting structure.", "The crystal's strongest bonds, judged by their lengths, formed layers before its relaxation, and now form a three-dimensional network.", "The magnetic order is undecided, since the lowest states are too close to rank with confidence. One of them has opposed spins and no net moment, and the values are for another.", "This is the lowest state found from 13 collinear starts. With the full k-points, and relaxed only where that promised a gain, the best other state, in which the share of V–V pairs that are opposed is none at 4.95 Å, none at 6.32 Å and all at 6.75 Å, lies within 0.1 meV per V of it. The gap depends on the order: in r²SCAN+U+rVV10 and on the same k-points, another state, with opposed spins and no net moment, has a gap that is 0.06 eV wider.", "The electrons with a U may settle in several states, and this is the lowest that a search found in this cell."]}}